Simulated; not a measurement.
{"property": "XPS core-level shifts at a defect", "host": "monoclinic HfO₂", "formula": "HfO2", "space_group": "P2_1/c", "defect": "F on a site of O next to Mg on a site of Hf", "symbol": "F_O–Mg_Hf(-1)", "charge": -1, "series": ["Core-level shifts of Mg in monoclinic HfO₂", "Core-level shifts of F in monoclinic HfO₂", "Core-level shifts of the host's atoms around a guest on a site of O next to Mg on a site of Hf in monoclinic HfO₂"], "method": "Every value is calculated by DFT, and not measured, in the plane-wave PAW program VASP 6.6.1. The cell has 144 sites, on a lattice from r²SCAN in our DFT code, with one mean-value k-point, a cutoff of 410 eV and the PAW files F, Hf_sv_GW, Mg_GW and O. The start is the lowest state of this charge in an earlier search of many sites, shapes and spins, in r²SCAN and HSE06. Its relaxation is in the meta-GGA r²SCAN, as a closed shell. That state's bonds, charges and core levels are used to choose at most three atoms, within 5.5 Å of the defect. On that structure, r²SCAN, the screened hybrid HSE06 and the GGA PBEsol give each one's binding energy as the difference of two total energies (ΔSCF), without and with a whole core hole. Its electron leaves the cell, the valence electrons relax, and the atoms and the other core electrons are held. The hole has no spin, and there is no spin–orbit coupling. Such an energy holds a constant of the PAW file, so only its shift is given, from a reference in the same supercell. Our own code aligns each cell with the perfect one by its far atoms' core levels, and takes out the potential of a charged defect's images, as Kumagai and Oba's point charges (Phys. Rev. B 89, 195205) in the crystal's calculated static permittivity. Bader charges are from critic2, with the smooth valence density summed in the whole density's basins, so they can differ from all-electron ones. The warm-ups start from neutral atoms' density, which in a charged cell draws a harmless warning from VASP's mixer (BRMIX).", "definitions": "A positive shift is to a higher binding energy. It's that between two peaks of one sample, with one Fermi level, in the limit of few defects. A defect that moves the Fermi level also moves all the peaks together, which isn't counted. A charged defect's own potential is counted, with no screening by free carriers or by a nearby defect of the other sign. The initial-state part is from the Kohn–Sham core level in the ground state, and the screening part is the rest, which is negative where the electrons screen the hole better than at the reference. The final state is the one that an SCF with a closed shell reached, and there are no satellites, widths or intensities. Few atoms lie beside a dilute defect, so a shift doesn't show that its peak could be seen. A small v is a vacancy.", "lab_check": "This method missed its lab check, whose mark was a mean miss of 25%. On 36 shifts of a host's atom with one or two known bonds changed, r²SCAN's mean miss was 0.63 eV, or 56% of the measured shifts' mean size (59% in HSE06 and 52% in PBEsol). Of the 34 that were measured at 0.3 eV or more, it gave 33 the right sign and 1 almost no shift, but it gave the smaller shift of Si–H in silicon the wrong sign. All are lines of O, C, Si, Ge or As, so no metal's line was checked, and none was measured at a lone defect in a bulk crystal. They are of the same bond at a surface, at an interface or in a film, where its strain, screening and charge differ. Our shift was too large in 13 of the 14 where our defect was charged (mostly O–H), and too small in 15 of the 22 where it was neutral. On 6 shifts between two forms of a guest, mostly in heavily doped or implanted samples, r²SCAN's mean miss was 2.55 eV (89%), with every sign right. Most of that miss is from two shifts in SiO₂ between forms of opposite charge, which it made about 2.5 times too large.", "known_error": "In our tests in r²SCAN, a cell about twice as large moved 35 shifts at 16 charged defects by a mean 0.02 eV (1.5% of their mean size) and at most 0.08, and 12 shifts at 6 neutral ones by a mean 0.04 eV (6%) and at most 0.15, at a deep defect in silicon. A cutoff of 600 eV with harder PAW files for the light elements moved 20 shifts by a mean 0.01 eV (0.7%). Like atoms' core levels in the perfect cells differ by up to 0.04 eV, and mostly by under 0.01, so a shift of under 0.1 eV means little. Searching 61 defects again, with three times the random moves, found a lower state at 7 of their 183 stable charges (4%).", "notes": ["In our test on one pair of gas molecules, the frozen core of this PAW file for Mg made the Mg 2p shift 13% larger than all-electron ΔSCF's in PySCF.", "In our tests on a few gas molecules, this PAW file for Hf, with its frozen core, made Hf 4f shifts from the HfO₂ molecule's line about 0.3 eV (19%) larger than all-electron ΔSCF's in PySCF."], "lines": [{"line": "Mg 2p", "atom": "Mg1", "which": "the defect's own Mg", "neighbours_in_r²SCAN": "6 O at 2.01 to 2.48 Å and 1 F at 2.19 Å", "Bader_charge_in_r²SCAN_e": 1.71, "against": "the line of Mg_Hf(-2) in the same crystal", "shift_eV": {"r²SCAN": 0.49, "HSE06": 0.5, "PBEsol": 0.47}, "agreement_between_methods": "The three methods agree on the sign. They span 0.03 eV, or 6% of their mean size.", "parts_in_r²SCAN_eV": {"initial_state": 0.44, "screening": 0.05}, "alignment_and_images_included_in_r²SCAN_eV": 0.19, "reference_sites_in_r²SCAN": [{"neighbours": "7 O at 2.01 to 2.49 Å", "Bader_charge_e": 1.71}]}, {"line": "F 1s", "atom": "F2", "which": "the defect's own F", "neighbours_in_r²SCAN": "2 Hf at 2.13 to 2.23 Å, 1 Mg at 2.19 Å and 4 O at 2.54 to 2.77 Å", "Bader_charge_in_r²SCAN_e": -0.81, "against": "the line of F_O(+1) in the same crystal", "shift_eV": {"r²SCAN": -1.01, "HSE06": -1.04, "PBEsol": -0.96}, "agreement_between_methods": "The three methods agree on the sign. They span 0.08 eV, or 8% of their mean size.", "parts_in_r²SCAN_eV": {"initial_state": -1.05, "screening": 0.04}, "alignment_and_images_included_in_r²SCAN_eV": -0.47, "reference_sites_in_r²SCAN": [{"neighbours": "3 Hf at 2.15 to 2.28 Å and 6 O at 2.48 to 2.77 Å", "Bader_charge_e": -0.79}]}, {"line": "Hf 4f", "atom": "Hf5", "which": "the Hf whose bonds the defect changes most, or one of several such, which is on or near a site of its own, 2.1 Å from the nearest part of the defect", "neighbours_in_r²SCAN": "6 O at 2.03 to 2.22 Å and 1 F at 2.13 Å", "Bader_charge_in_r²SCAN_e": 2.65, "against": "the line of Hf in the perfect crystal", "shift_eV": {"r²SCAN": 0.15, "HSE06": 0.17, "PBEsol": 0.13}, "agreement_between_methods": "The three methods agree on the sign. They span 0.04 eV, or 27% of their mean size.", "parts_in_r²SCAN_eV": {"initial_state": 0.12, "screening": 0.03}, "alignment_and_images_included_in_r²SCAN_eV": -0.27, "reference_sites_in_r²SCAN": [{"neighbours": "7 O at 2.04 to 2.25 Å", "Bader_charge_e": 2.65}]}], "structure_in_r²SCAN": {"shape": "One Mg lies on a 7-fold site of Hf, with 6 O at 2.01 to 2.48 Å and 1 F at 2.19 Å. One F lies on a 3-fold site of O, with 2 Hf at 2.13 to 2.23 Å, 1 Mg at 2.19 Å and 4 O at 2.54 to 2.77 Å. Those two atoms are 2.19 Å apart. The site of O that holds F is of kind 2 of 2, which has 3 Hf at 2.04 to 2.14 Å in the perfect crystal.", "largest_force_eV_per_Å": 0.02, "triplet_above_the_closed_shell_at_this_structure_and_k_point_eV": 4.71, "nearest_and_most_shifted_atoms": {"columns": "atom, x, y and z (Å from the defect's middle), Bader charge (e), and initial-state shift (eV; F 1s, Hf 4f, Mg 2p and O 1s) from its own site in the perfect crystal, or for one of the defect's own atoms from its reference", "rows": ["Mg1 -0.602 -0.816 0.406 +1.71 +0.44", "F2 0.602 0.817 -0.406 -0.81 -1.05", "O3 1.172 -1.751 0.572 -1.32 -0.77", "O4 0.179 0.027 2.188 -1.31 -0.69", "Hf5 2.380 1.966 -0.134 +2.65 +0.12", "O6 -1.714 -2.263 1.516 -1.37 -0.51", "O7 -1.270 -2.151 -1.139 -1.37 -0.66", "Hf8 -0.208 1.506 -2.368 +2.65 -0.03", "O9 -2.210 0.453 1.298 -1.38 -0.73", "O10 -1.720 0.447 -1.406 -1.35 -0.56", "O11 1.546 2.565 -1.996 -1.30 -0.10", "O12 1.013 0.003 -3.018 -1.30 -0.12", "O13 1.123 3.391 0.580 -1.30 -0.07", "O14 2.963 0.477 1.255 -1.35 -0.10", "O15 -1.210 3.040 -1.121 -1.36 -0.16", "O16 3.372 0.388 -1.346 -1.36 -0.09", "Hf17 1.823 -1.093 2.426 +2.64 -0.38", "Hf18 -1.017 1.454 2.872 +2.63 -0.39"]}, "references": {"F_O(+1)": "One F lies on a 3-fold site of O, with 3 Hf at 2.15 to 2.28 Å and 6 O at 2.48 to 2.77 Å. The site of O that holds F is of kind 2 of 2, which has 3 Hf at 2.04 to 2.14 Å in the perfect crystal.", "Mg_Hf(-2)": "One Mg lies on a 7-fold site of Hf, with 7 O at 2.01 to 2.49 Å."}, "primitive_cell_Å": ["5.1136 0.0000 -0.0068", "0.0000 5.1816 0.0000", "-0.8647 0.0000 5.2237"], "supercell_matrix": [[-1, 2, -1], [1, 2, 1], [2, -1, -1]], "nearest_image_Å": 12.4}, "run_times": ["r²SCAN relaxation in VASP, with core levels and a triplet's single point, 2 runs (144 atoms): 708 to 877 s each on 16 vCPUs (AMD EPYC).", "r²SCAN relaxation of the perfect cell in VASP, with core levels and Bader charges (144 atoms): 341 s on 16 vCPUs (AMD EPYC).", "r²SCAN relaxation in VASP, with core levels, a triplet's single point and Bader charges (144 atoms): 707 s on 16 vCPUs (AMD EPYC).", "r²SCAN single point in VASP, and its Bader charges in critic2, 4 runs (144 atoms): 247 to 359 s each on 16 vCPUs (AMD EPYC, Intel Xeon).", "r²SCAN single points without a core hole and with each, in VASP, from a semilocal warm-up, 5 runs (144 atoms): 500 to 891 s each on 16 vCPUs (AMD EPYC).", "HSE06 single point without a core hole, in VASP, from a semilocal warm-up, 4 runs (144 atoms): 1,096 to 2,160 s each on 16 vCPUs (AMD EPYC, Intel Xeon).", "HSE06 single point with a core hole, in VASP, from a semilocal warm-up, 8 runs (144 atoms): 1,173 to 2,658 s each on 16 vCPUs (AMD EPYC, Intel Xeon).", "PBEsol single points without a core hole and with each, in VASP, from a semilocal warm-up, 5 runs (144 atoms): 219 to 709 s each on 16 vCPUs (AMD EPYC).", "PBEsol single point without a core hole, in VASP, from a semilocal warm-up (144 atoms): 222 s on 16 vCPUs (AMD EPYC)."]}